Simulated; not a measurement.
{"formula": "In3SeF7", "space_group": "P3m1", "property": "dielectric response", "method": {"name": "r²SCAN perturbation theory for the field, and r²SCAN+rVV10 finite displacements for the vibrations, at 0 K", "program": "dft", "known_error": "In our tests against measurements, in r²SCAN, electronic permittivities of main-group and closed-shell compounds were typically 4% too high (65 crystals), and static ones under 20 were 4% off (85, mostly measured at room temperature)."}, "notes": ["The indices and the reflectance, at normal incidence, hold well below the gap and above the vibrations, and the polarisability is by Clausius and Mossotti's relation. A single permittivity is a mean over directions, and the single index and the reflectance follow from the mean electronic permittivity. The principal indices are listed lowest first, and the birefringence is their spread.", "Tensors have x along a and y in the plane of a and b, and a Born tensor is that of the atom at its site's listed position, with a row for each direction of the field. An element's sites are numbered in the structure's order.", "The listed frequencies are harmonic, at Γ and transverse, with each degenerate set given once. Stability away from Γ wasn't calculated.", "The static permittivity is for a cell that keeps its shape, so it leaves out any part from a piezoelectric strain.", "The remaining notes are on the crystal's structure and ground state.", "The gap of a halide in r²SCAN+rVV10 is typically 25 to 35% too narrow, by our tests."], "caution": "Some of these results are doubtful; see the notes after them.", "structure": {"cell": {"a": 6.814, "c": 5.673}, "sites": [["In", "3d", 0.1623, 0.8377, 0], ["Se", "1a", 0, 0, 0.3099], ["F", "1b", "1/3", "2/3", 0.8115], ["F", "3d", 0.4823, 0.5177, 0.1498], ["F", "3d", 0.8566, 0.1434, 0.8036]], "relaxed_in": "r²SCAN+rVV10", "starting_structure": "a calculated one from the Alexandria database"}, "values": {"static_permittivity": 4.9, "electronic_permittivity": 2.39, "ionic_permittivity": 2.51, "refractive_index": 1.54, "principal_refractive_indices": [1.484, 1.574, 1.574], "birefringence": 0.09, "reflectance_below_the_gap": 0.046, "electronic_polarisability_Å3_per_formula_unit": 17.2, "static_permittivity_tensor": [[5.73, 0, 0], [0, 5.73, 0], [0, 0, 3.23]], "electronic_permittivity_tensor": [[2.48, 0, 0], [0, 2.48, 0], [0, 0, 2.2]], "born_charges_e": [{"site": "In", "mean": 2.82, "tensor": [[3.53, -0.58, 0.02], [-0.58, 2.86, -0.01], [0.02, -0.01, 2.06]]}, {"site": "Se", "mean": -0.73, "tensor": [[-0.94, 0, 0], [0, -0.94, 0], [0, 0, -0.32]]}, {"site": "F1", "mean": -1.11, "tensor": [[-1.29, 0, 0], [0, -1.29, 0], [0, 0, -0.75]]}, {"site": "F2", "mean": -1.17, "tensor": [[-1.08, -0.72, -0.1], [-0.72, -1.91, 0.06], [-0.05, 0.03, -0.53]]}, {"site": "F3", "mean": -1.03, "tensor": [[-0.88, -0.13, -0.19], [-0.13, -1.03, 0.11], [-0.2, 0.11, -1.17]]}], "infrared_active_frequencies_cm-1": [58, 102, 117, 144, 160, 181, 209, 218, 241, 261, 297, 344, 375, 384, 403, 414, 459], "permittivity_that_each_adds": [0.29, 0.0, 0.54, 0.12, 0.11, 0.35, 0.0, 0.03, 0.34, 0.01, 0.05, 0.06, 0.07, 0.08, 0.06, 0.05, 0.35], "other_optical_frequencies_cm-1": [51, 288, 440], "highest_polar_longitudinal_frequency_cm-1": 519}, "ground_state": {"method": "r²SCAN+rVV10", "program": "dft", "energy_above_hull_meV_per_atom": 141, "magnetic_order": "none"}, "notes_on_the_results": {"notes": ["Of the 2.51 that the ions add to the mean permittivity, 0.54 comes from the vibration at 117 cm⁻¹ (kinetic energy 52% In, 36% F and 11% Se), 0.35 from that at 459 cm⁻¹ (93% F) and 0.35 from that at 181 cm⁻¹ (54% Se and 41% In). The lowest vibration that adds 0.1 or more is at 58 cm⁻¹ (71% In, 15% Se and 14% F), and adds 0.29. The polar vibrations' mean frequency, weighted by what each adds and taken over inverse squares, is 127 cm⁻¹.", "The lowest optical vibration's kinetic energy is 85% In and 15% F, and the highest one's 93% F.", "The stiffness against its softest strain is too small, or too uncertain, to tell whether the structure is mechanically stable."]}, "run_times": {"this_property": ["r²SCAN+rVV10 finite-difference Γ-point phonons with their ground state (11 atoms, 48 k-points): 46 s on 16 vCPUs (Intel Xeon).", "r²SCAN DFPT permittivity and Born charges with their ground state (11 atoms, 48 k-points, further k-points of its own for the field's response): 11 s on 16 vCPUs (AMD EPYC).", "Together these used 15 vCPU-minutes."]}}